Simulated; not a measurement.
{"formula": "Y3Ir7B2", "space_group": "R-3m", "property": "optical response and colour of a metal", "method": {"name": "r²SCAN", "program": "dft", "known_error": "In our tests on 21 metals, its reflectance near 633 nm missed the measured one by 4 percentage points in the median, but by 19 to 28 in copper, TiN and AuAl₂, and in an earlier test by 38 in VN."}, "notes": ["The spectrum is that of independent particles, without local fields or spin–orbit coupling. The free electrons' damping isn't calculated, but taken as 0.1 eV. The transitions between bands are smeared by 0.1 eV, and their lifetimes, which would smooth peaks and dips, are left out.", "A reflectance is a flat surface's at normal incidence, and the colour is that of its mirror reflection in daylight. They and ε are means over polarisations. The film is free-standing and has that mean ε, and the sunlight is AM1.5G. The sphere is far smaller than the wavelength, and a value for a range is a mean over photon energy.", "The lowest plasmon is taken as the first energy at which ε₁ rises through zero with an ε₂ under 2, or under 5 if that zero is sharp. The strongest peak of energy loss can lie far higher. Over 8 eV ε₁ often grazes zero, so the plasmon can be many eV wide, and another zero could have counted. Its energy hasn't been tested against measurement."], "values": {"unscreened_plasma_energy_of_free_electrons_eV": 2.34, "least_unscreened_plasma_energy_over_polarisations_eV": 2.28, "polarisation_of_plasmon_and_onset": "none, as they are those of the mean ε", "lowest_plasmon_eV": 15.75, "interband_onset_eV": null, "reflectance_percent": {"450 nm": 56, "550 nm": 61, "633 nm": 63, "650 nm": 63}, "permittivity_at_633_nm": {"ε1": -4.1, "ε2": 30}, "interband_ε2": {"0.5 eV": 70, "0.75 eV": 66, "1 eV": 54, "1.25 eV": 39, "1.5 eV": 36, "2 eV": 29, "3 eV": 17, "5 eV": 7.7}, "plasmonic_quality_−ε1/ε2_at_633_nm": 0.13, "colour_CIELAB": {"L*": 82, "a*": -1, "b*": 4, "C*": 4}, "sunlight_absorbed_by_an_opaque_piece_percent": 38, "daylight_through_a_10_nm_film_percent": 16, "width_of_hyperbolic_range_eV": 0.0, "absorption_of_a_small_sphere_in_water_um2_per_um3": {"400 to 700 nm": 12, "700 to 1350 nm": 3.4}, "mean_interband_ε2_from_800_to_2500_nm": 51}, "structure": {"cell": {"a": 5.386, "c": 22.487}, "sites": [["Y", "3a", 0, 0, 0], ["Y", "6c", 0, 0, 0.1436], ["Ir", "3b", 0, 0, 0.5], ["Ir", "18h", 0.1665, 0.8335, 0.4026], ["B", "6c", 0, 0, 0.3352]], "relaxed_in": "r²SCAN", "starting_structure": "a calculated one from the Alexandria database"}, "ground_state": {"method": "r²SCAN", "program": "dft", "energy_above_hull_meV_per_atom": 32, "magnetic_order": "none"}, "notes_on_the_results": {"notes": ["The free electrons' plasma energy is 2.34 eV (2.3 across c and 2.5 along c). The mean ε₁ first rises through zero at 0.44 eV, but with an ε₂ of 86 that is too damped to count as a plasmon. The lowest zero that is sharp, or has little loss, is the plasmon at 15.75 eV.", "The mean ε₂ of the transitions between bands is already over 1 at 0.3 eV, the lowest energy that is looked at, so no onset is given. A clear window, in which it stays under 1 just above the plasmon, is looked for only where the plasmon lies under 5 eV.", "At 633 nm, depending on the polarisation, it reflects 61% across c and 66% along c, a contrast of 5 points.", "The absorption of a small sphere of it in water has no strong, clear peak between 0.5 and 5 eV, but rises to 60 μm² per μm³ by 5 eV. The sphere's plasmon needs ε₁ near −3.5 and a small ε₂.", "From 0.91 eV to 1.82 eV, ε₁ is negative for one polarisation and positive for another, and that is the widest of several such stretches. But to count as hyperbolic it has to be larger in size than ε₂ in both, and no such range is 0.05 eV wide. Within that stretch it comes nearest at 1.51 eV, where ε is 14 + 36i across c and −14 + 37i along c."]}, "run_times": {"this_property": ["r²SCAN single point with independent-particle optics (12 atoms, 320 k-points, 187 bands, k·p interpolation between the k-points): 1.9 min on 4 vCPUs (AMD EPYC)."]}}